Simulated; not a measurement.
{"formula": "CaY", "space_group": "R-3m", "property": "magnetic moments under pressure", "method": {"name": "r²SCAN, from cells of slightly less and more volume with the shape and atoms relaxed, at 0 K", "program": "dft", "known_error": "In our tests of r²SCAN on three strongly magnetic metals, the net moment's fall with pressure was within 12% of the measured one in two of them, but three times too small in YFe₂, and in 29 crystals whose d ln m/d ln V was 1 or more, another meta-GGA found no magnetic order in half, and typically differed by a factor of two in the rest."}, "notes": ["The remaining notes are on the crystal's structure and ground state.", "r²SCAN can give a metal moments that are too large, or that the real one lacks, and can choose the wrong order."], "caution": "The crystal's structure or ground state is in some doubt; see the notes after the results.", "structure": {"cell": {"a": 3.743, "c": 37.012}, "sites": [["Ca", "6c", 0, 0, 0.2116], ["Y", "6c", 0, 0, 0.3713]], "relaxed_in": "r²SCAN", "starting_structure": "a calculated one from the Alexandria database"}, "values": {"log_moment_slope_with_log_volume": -0.38, "hydrostatic_bulk_modulus_GPa": 27.8}, "ground_state": {"method": "r²SCAN", "program": "dft", "energy_above_hull_meV_per_atom": 45, "magnetic_order": "ferromagnetic", "kind_of_order_is_decided_in_this_method": false}, "notes_on_the_results": {"notes": ["With 2% less and more volume (steps of 0.02 in ln V), and the shape and atoms relaxed, in the same magnetic order, the pressure changes by +0.58 and −0.54 GPa, which is a bulk modulus of 27.8 GPa. Each 1% of volume changes a by 0.31% and c by 0.38%.", "The integral of the spin density's size, which is 0.49 μB per atom, changes by +0.65% when squeezed and by −0.87% when stretched, so d ln m/d ln V is −0.38. The net moment changes by +0.005 and −0.007 μB per formula unit.", "The remaining notes are on the crystal's structure and ground state.", "The magnetic order is undecided, since the lowest states are too close to rank with confidence."]}, "run_times": {"this_property": ["r²SCAN relaxation in a fixed cell, 7 runs (4 atoms, 1,568 k-points, spin-polarised): from 23 s (2 steps) to 73 s (3 steps) on 16 vCPUs, summing to 5.3 min."]}}